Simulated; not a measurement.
{"subject": "Diffusion of W along the coincidence interface of Mo(110) with bcc Ta(110)", "series": ["Solutes and the host's own atoms diffusing along the coincidence interface of Mo(110) with bcc Ta(110), in which the moving element changes", "Diffusion of W along interfaces of Mo (bcc), in which the liner or cap changes"], "method": "Plane-wave PAW r²SCAN, at a cutoff of 450 eV, with no spin–orbit coupling, zero-point energy, tunnelling or entropy. The periodic cell has 87 sites and one defect, 8.2 Å from its images. Its size is fixed, as are the atoms at its second interface, 13.6 Å away through the Mo and 9.3 Å on the other side. The perfect crystal's cell has 128 sites, and meshes that are about as dense. A learned potential proposed the defect's forms and the hops between them, some of several atoms at once, from 4.5 Å into the Mo, where heights are negative, to 1.0 Å beyond the interface. The guest wasn't tried on the sites of the Ta or inside that, where it may lie lower. An optimiser of ours then relaxed on r²SCAN's forces the forms that might be lowest, and the forms and saddles of the lowest routes, aiming at 0.03 eV/Å, on 6 k-points and with a Gaussian smearing of 0.25 eV. Those runs had no spin. It passed by those of the host's hops that the potential, corrected by the case's DFT results, put about 0.3 eV or more under their route's top. Hops in which atoms pass from site to site in a ring round the cell were left out. Each relaxed hop was traced from end to end, in steps that move no atom by more than about 1 Å, so a short one may have no points but its ends and its top. No frequencies were calculated. Each energy is a single point on 38 k-points, with a search for lower electronic states, extrapolated from a smearing of 0.15 eV. There the program solves a few k-points and interpolates to the rest, and the search's trials take a coarser mesh. The other methods are such single points on r²SCAN's deciding structures, on 38 k-points, scaled to their own volume of Mo: PBEsol (330 eV, lengths × 0.9932) and RPBE (330 eV, lengths × 1.008). Lengths, charges and moments are r²SCAN's. A route is a chain of hops that carries W on without end, at least partly along the named direction, and its migration barrier is its highest point over that defect's lowest form. A guest and its vacancy or extra atom travel together, within about half the cell's width, so routes on which they part are left out. Each activation energy counts from the lowest state in its own cell, so where the interface binds the mover it can have a higher one than the crystal and still carry more. An activation energy adds the cost of forming that defect from the lowest state of W in the same cell, with the host's atoms taken from or given to the perfect crystal.", "known_errors": "In random cases without a gap, a second search, twice as hard and on another potential, changed the easiest direction's value by 0.03 eV on average (2% of the mean value), and by over 0.1 eV in 4 of 32, and the other direction's by 0.02 eV on average (1% of the mean value), and by over 0.1 eV in 3 of 32. In tests, mostly of metals' grain boundaries, a new search in a cell of about twice the area changed the easiest direction's value by 0.15 eV on average (8% of the mean value), and by over 0.1 eV in 7 of 12, and the other direction's by 0.13 eV on average (6% of the mean value), and by over 0.1 eV in 3 of 11. One ordered boundary or interface at 0 K isn't a real one, which is more disordered and has many routes.", "lab_check": "This sort missed its lab check, of activation energies along wires' interfaces. Differences between liners or caps were off by 0.39 eV, or 128% of their measured size. Real liners and caps are often amorphous, and ours are crystals.", "clean_interface": {"method": "r²SCAN", "surface_cells_of_wire_and_partner": [9, 8], "angle_between_their_shortest_lattice_vectors_deg": 19.5, "wire_strain_percent": 0, "partner_principal_strains_percent": [1.1, 1.1], "wire_thickness_A": 13.6, "partner_thickness_A": 9.3, "wire_atoms_in_a_full_layer": 9, "wire_atoms_added_at_the_interface": 1, "wires_outer_layers": [{"atoms": 1, "spacing_from_the_partners_first_layer_A": 0.08}, {"atoms": 9, "spacing_from_the_partners_first_layer_A": 2.32}], "pairs_across_the_interface": {"Mo-Ta": {"shortest_A": 2.66, "within_3.89_A": {"pairs_per_nm2": 64.9, "mean_A": 3.0}}}, "work_of_separation_J_m2": 5.29, "parted_face": "The faces keep the interface's own arrangement or number of atoms, so they aren't both perfect.", "work_of_adhesion_against_a_perfect_face_J_m2": 5.01, "work_of_parting_one_layer_within_the_wire_J_m2": 6.02, "found_by": "learned potentials' searches over translations and the number of the wire's atoms, with the lowest forms relaxed in r²SCAN. The orientation and termination were chosen, and the interface was kept sharp."}, "doubts": ["Some of these results are doubtful; see the notes after them."], "in_the_perfect_crystal": [{"defect": "W on a site", "searched": {"PET-MAD": {"starts": 5, "forms": 1}, "r²SCAN": {"forms": 1}}, "forms": [{"form": "A", "W": {"neighbours_A": {"Mo": [2.73, 2.73, 2.73, 2.73, 2.73, 2.73, 2.73, 2.73, 3.15, 3.15, 3.15, 3.15, 3.15, 3.15]}, "next_atom_beyond_those_A": 4.46, "Voronoi_volume_A3": 15.7, "from_the_nearest_Mo_site_A": 0.0, "Bader_charge_e": -0.18}, "over_the_lowest_form_eV": {"r²SCAN": 0.0}}], "lowest_form_over_the_lowest_state_of_W_here_eV": {"r²SCAN": 0.0, "PBEsol": 0.0, "RPBE": 0.0}}, {"defect": "W in place of Mo, with one Mo vacancy", "searched": {"PET-MAD": {"starts": 25, "forms": 6, "paths": 16}, "r²SCAN": {"forms": 6, "paths": 1}}, "forms": [{"form": "A", "W": {"neighbours_A": {"Mo": [2.71, 2.71, 2.71, 2.71, 2.75, 2.75, 2.75, 2.75, 3.14, 3.14, 3.14, 3.14, 3.18]}, "next_atom_beyond_those_A": 4.41, "Voronoi_volume_A3": 15.9, "from_the_nearest_Mo_site_A": 0.03, "Bader_charge_e": -0.25}, "emptiest_Mo_site_before_it_was_emptied": {"neighbours_A": {"Mo": [2.73, 2.73, 2.73, 2.73, 2.73, 2.73, 2.73, 2.73, 3.15, 3.15, 3.15, 3.15, 3.15, 3.15]}, "next_atom_beyond_those_A": 4.46, "Voronoi_volume_A3": 15.6}, "nearest_atom_to_that_site_now_A": 2.71, "W_to_that_A": 3.12, "over_the_lowest_form_eV": {"r²SCAN": 0.0}}, {"form": "B", "W": {"neighbours_A": {"Mo": [2.7, 2.71, 2.71, 2.73, 2.73, 2.73, 2.73, 3.12, 3.13, 3.13, 3.16, 3.16, 3.16]}, "next_atom_beyond_those_A": 4.43, "Voronoi_volume_A3": 17.1, "from_the_nearest_Mo_site_A": 0.02, "Bader_charge_e": -0.12}, "emptiest_Mo_site_before_it_was_emptied": {"neighbours_A": {"Mo": [2.73, 2.73, 2.73, 2.73, 2.73, 2.73, 2.73, 2.73, 3.15, 3.15, 3.15, 3.15, 3.15, 3.15]}, "next_atom_beyond_those_A": 4.46, "Voronoi_volume_A3": 15.6}, "nearest_atom_to_that_site_now_A": 2.7, "W_to_that_A": 2.71, "over_the_lowest_form_eV": {"r²SCAN": 0.05}}], "lowest_form_over_the_lowest_state_of_W_here_eV": {"r²SCAN": 3.06, "PBEsol": 2.97, "RPBE": 2.76}, "main_hops": [{"hop": 1, "between_forms": ["B", "B"], "atoms_that_move_A": [["W", 2.69]], "W_at_the_top": {"neighbours_A": {"Mo": [2.67, 2.67, 2.67, 2.67, 2.67, 2.67]}, "next_atom_beyond_those_A": 3.37, "Voronoi_volume_A3": 19.4, "Bader_charge_e": -0.01}, "top_over_its_two_ends_eV": {"r²SCAN": [1.6, 1.6]}, "top_over_the_lowest_form_eV": {"r²SCAN": 1.65}}], "lowest_route_in_any_direction": {"hops_in_a_repeat": 5, "repeat_A": 2.74, "highest_hop": 1, "migration_barrier_eV": {"r²SCAN": 1.65, "PBEsol": 1.5, "RPBE": 1.45}}}, {"defect": "W as an interstitial, or on a site beside an interstitial Mo atom", "not_calculated": "The learned potential put this defect's forms, and any routes that it found, over 1 eV above another's."}], "at_the_interface": [{"defect": "W on a site", "searched": {"PET-MAD": {"starts": 35, "forms": 19}, "r²SCAN": {"forms": 19}}, "forms": [{"form": "A", "W": {"height_A": -3.48, "neighbours_A": {"Mo": [2.71, 2.72, 2.73, 2.73, 2.73, 2.73, 2.73, 2.73, 3.13, 3.13, 3.14, 3.15, 3.15, 3.15]}, "next_atom_beyond_those_A": 4.44, "Voronoi_volume_A3": 15.6, "from_the_nearest_Mo_site_A": 0.01, "Bader_charge_e": -0.17}, "over_the_lowest_form_eV": {"r²SCAN": 0.0}}, {"form": "B", "W": {"height_A": -1.27, "neighbours_A": {"Mo": [2.71, 2.71, 2.72, 2.72, 2.74, 2.74, 3.13, 3.14, 3.15, 3.15], "Ta": [2.85, 2.86, 3.12, 3.24]}, "next_atom_beyond_those_A": 4.41, "Voronoi_volume_A3": 16.0, "from_the_nearest_Mo_site_A": 0.01, "Bader_charge_e": -0.34}, "over_the_lowest_form_eV": {"r²SCAN": 0.03}}, {"form": "C", "W": {"height_A": -1.27, "neighbours_A": {"Mo": [2.71, 2.71, 2.72, 2.73, 2.74, 2.74, 3.12, 3.14, 3.14, 3.15, 3.18], "Ta": [2.77, 2.79, 3.28]}, "next_atom_beyond_those_A": 4.42, "Voronoi_volume_A3": 15.8, "from_the_nearest_Mo_site_A": 0.01, "Bader_charge_e": -0.33}, "over_the_lowest_form_eV": {"r²SCAN": 0.06}}], "lowest_form_over_the_lowest_state_of_W_here_eV": {"r²SCAN": 0.0, "PBEsol": 0.0, "RPBE": 0.0}}, {"defect": "W in place of Mo, with one Mo vacancy", "searched": {"PET-MAD": {"starts": 292, "forms": 236, "paths": 550}, "r²SCAN": {"forms": 21, "paths": 20, "further_tops_looked_at": 21}}, "forms": [{"form": "A", "W": {"height_A": -1.23, "neighbours_A": {"Mo": [2.67, 2.67, 2.7, 2.74, 2.83, 2.84, 2.95, 3.15, 3.15, 3.24], "Ta": [2.75, 3.07, 3.07]}, "next_atom_beyond_those_A": 4.39, "Voronoi_volume_A3": 16.3, "from_the_nearest_Mo_site_A": 0.09, "Bader_charge_e": -0.38}, "emptiest_Mo_site_before_it_was_emptied": {"height_A": 0.97, "neighbours_A": {"Mo": [2.65, 2.82, 3.18, 3.18], "Ta": [2.66, 2.67, 2.67, 2.76, 2.76, 2.91, 3.26]}, "next_atom_beyond_those_A": 3.45, "Voronoi_volume_A3": 16.6}, "nearest_atom_to_that_site_now_A": 1.66, "W_to_that_A": 2.83, "host_atoms_well_off_their_sites": 5, "over_the_lowest_form_eV": {"r²SCAN": 0.0}}, {"form": "B", "W": {"height_A": -1.26, "neighbours_A": {"Mo": [2.69, 2.71, 2.73, 2.73, 2.75, 3.11, 3.14, 3.15, 3.16], "Ta": [2.79, 2.8, 3.21, 3.21]}, "next_atom_beyond_those_A": 4.27, "Voronoi_volume_A3": 17.5, "from_the_nearest_Mo_site_A": 0.03, "Bader_charge_e": -0.28}, "emptiest_Mo_site_before_it_was_emptied": {"height_A": -1.28, "neighbours_A": {"Mo": [2.71, 2.71, 2.71, 2.73, 2.74, 2.74, 3.12, 3.14, 3.15, 3.15, 3.18], "Ta": [2.75, 2.78, 3.29]}, "next_atom_beyond_those_A": 4.41, "Voronoi_volume_A3": 15.8}, "nearest_atom_to_that_site_now_A": 2.63, "W_to_that_A": 2.69, "over_the_lowest_form_eV": {"r²SCAN": 2.23}}, {"form": "C", "W": {"height_A": -1.29, "neighbours_A": {"Mo": [2.69, 2.69, 2.7, 2.73, 2.75, 2.75, 3.1, 3.12, 3.16, 3.18], "Ta": [2.72, 2.81, 3.25]}, "next_atom_beyond_those_A": 4.4, "Voronoi_volume_A3": 16.0, "from_the_nearest_Mo_site_A": 0.02, "Bader_charge_e": -0.4}, "emptiest_Mo_site_before_it_was_emptied": {"height_A": -1.28, "neighbours_A": {"Mo": [2.71, 2.71, 2.71, 2.72, 2.74, 2.74, 3.13, 3.15, 3.15, 3.15], "Ta": [2.85, 2.86, 3.12, 3.26]}, "next_atom_beyond_those_A": 4.4, "Voronoi_volume_A3": 16.0}, "nearest_atom_to_that_site_now_A": 2.67, "W_to_that_A": 3.14, "over_the_lowest_form_eV": {"r²SCAN": 2.36}}], "lowest_form_over_the_lowest_state_of_W_here_eV": {"r²SCAN": 1.11, "PBEsol": 1.01, "RPBE": 0.86}, "main_hops": [{"hop": 1, "between_forms": ["one that isn't listed", "one that isn't listed"], "atoms_that_move_A": [["Mo", 2.74]], "Mo_at_the_top": {"height_A": -3.51, "neighbours_A": {"W": [2.63], "Mo": [2.63, 2.63, 2.67, 2.69, 2.72]}, "next_atom_beyond_those_A": 3.31, "Voronoi_volume_A3": 19.1, "Bader_charge_e": 0.14}, "top_over_the_lowest_form_eV": {"r²SCAN": 3.92}}, {"hop": 2, "between_forms": ["one that isn't listed", "one that isn't listed"], "atoms_that_move_A": [["Mo", 2.73], ["W", 2.72]], "W_at_the_top": {"height_A": -1.21, "neighbours_A": {"Mo": [2.59, 2.67, 2.68, 2.7, 2.71], "Ta": [2.82]}, "next_atom_beyond_those_A": 3.12, "Voronoi_volume_A3": 19.2, "Bader_charge_e": -0.12}, "top_over_the_lowest_form_eV": {"r²SCAN": 3.93}}, {"hop": 3, "between_forms": ["one that isn't listed", "one that isn't listed"], "atoms_that_move_A": [["W", 2.71], ["Mo", 2.64]], "W_at_the_top": {"height_A": -1.22, "neighbours_A": {"Mo": [2.59, 2.67, 2.67, 2.69, 2.71], "Ta": [2.82]}, "next_atom_beyond_those_A": 3.12, "Voronoi_volume_A3": 19.2, "Bader_charge_e": -0.12}, "top_over_the_lowest_form_eV": {"r²SCAN": 3.93}}, {"hop": 4, "between_forms": ["B", "C"], "atoms_that_move_A": [["Mo", 2.75], ["W", 2.66]], "W_at_the_top": {"height_A": -1.21, "neighbours_A": {"Mo": [2.67, 2.68, 2.69, 2.7, 3.35, 3.39, 3.4, 3.41], "Ta": [2.72, 2.76, 3.24, 3.28]}, "next_atom_beyond_those_A": 4.06, "Voronoi_volume_A3": 19.5, "Bader_charge_e": -0.22}, "top_over_its_two_ends_eV": {"r²SCAN": [1.7, 1.57]}, "top_over_the_lowest_form_eV": {"r²SCAN": 3.93}}], "lowest_route_along_[-111]": {"hops_in_a_repeat": 17, "repeat_A": {"[-111]": 2.73, "[1-12]": 7.72}, "highest_hop": 4, "migration_barrier_eV": {"r²SCAN": 3.93, "PBEsol": 3.88, "RPBE": 3.69}}, "lowest_route_along_[1-12]": {"hops_in_a_repeat": 17, "repeat_A": {"[-111]": 2.73, "[1-12]": 7.72}, "highest_hop": 4, "migration_barrier_eV": {"r²SCAN": 3.93, "PBEsol": 3.88, "RPBE": 3.69}}}, {"defect": "W as an interstitial, or on a site beside an interstitial Mo atom", "not_calculated": "The learned potential put this defect's forms, and any routes that it found, over 1 eV above another's."}], "result": {"in the perfect crystal": {"carried_in_r²SCAN_by": "W in place of Mo, with one Mo vacancy", "activation_energy_eV": {"r²SCAN": 4.71, "PBEsol": 4.47, "RPBE": 4.21}}, "along [-111]": {"carried_in_r²SCAN_by": "W in place of Mo, with one Mo vacancy", "activation_energy_eV": {"r²SCAN": 5.04, "PBEsol": 4.89, "RPBE": 4.55}}, "along [1-12]": {"carried_in_r²SCAN_by": "W in place of Mo, with one Mo vacancy", "activation_energy_eV": {"r²SCAN": 5.04, "PBEsol": 4.89, "RPBE": 4.55}}, "segregation_energy_eV_negative_if_bound": {"r²SCAN": 0.0, "PBEsol": 0.0, "RPBE": 0.01}, "easiest_top_over_the_lowest_state_in_the_perfect_crystal_eV": {"r²SCAN": 5.04, "PBEsol": 4.89, "RPBE": 4.56}, "easiest_direction_less_the_perfect_crystal_eV": {"r²SCAN": 0.33, "PBEsol": 0.42, "RPBE": 0.34}, "agreement": "The methods agree on the sign. In r²SCAN, PBEsol and RPBE the activation energy is higher along the interface. They span 0.09 eV, or 21% of the largest.", "with_the_segregation_energy_counted": {"about": "That difference plus the segregation energy is the change in the activation energy of the flux of W, while it's dilute and in equilibrium with the perfect crystal. A strongly bound one soon fills its sites, and then gains less.", "easiest_direction_less_the_perfect_crystal_eV": {"r²SCAN": 0.33, "PBEsol": 0.42, "RPBE": 0.35}, "agreement": "The methods agree on the sign. In r²SCAN, PBEsol and RPBE that flux has a higher activation energy along the interface. They span 0.09 eV, or 21% of the largest."}, "log10_rates": {"about": "The common logarithm of (kT/h) exp(−E/kT), per second, with that activation energy as E. The prefactor is assumed, and entropies and correlation are left out, so it may be off by a few powers of ten.", "at_100_C": {"easiest direction": {"r²SCAN": -55.2, "PBEsol": -53.2, "RPBE": -48.6, "spread": 6.6}, "perfect crystal": {"r²SCAN": -50.7, "PBEsol": -47.5, "RPBE": -44.0, "spread": 6.7}}, "at_400_C": {"easiest direction": {"r²SCAN": -24.6, "PBEsol": -23.5, "RPBE": -20.9, "spread": 3.7}, "perfect crystal": {"r²SCAN": -22.1, "PBEsol": -20.3, "RPBE": -18.4, "spread": 3.7}}}}, "structures": {"of": "W in place of Mo, with one Mo vacancy, at the interface, relaxed in r²SCAN", "cell_A": [[8.1857, 0.0, 0.0], [-2.7286, 7.7175, 0.0], [-0.6268, 1.2572, 22.9193]], "interface_at_z_A": 11.46, "symbols": "Ta Ta Ta Ta Ta Ta Ta Ta Mo Mo Mo Mo Mo Mo Mo Mo Mo Ta Ta Ta Ta Ta Ta Ta Ta Ta Ta Ta Ta Ta Ta Ta Ta Ta Ta Ta Ta Ta Ta Ta Ta Mo Mo Mo Mo Mo Mo Mo Mo Mo Mo Mo Mo Mo Mo Mo Mo Mo Mo Mo Mo Mo Mo Mo Mo Mo Mo Mo Mo Mo Mo Mo Mo Mo Mo Mo Mo Mo Mo Mo Mo Mo Mo Mo Mo W", "lowest_form_A": [[-2.02, 7.84, 19.58], [3.49, 6.99, 19.61], [0.82, 6.13, 19.58], [0.76, 3.13, 19.57], [6.14, 2.07, 19.58], [3.36, 1.29, 19.56], [-1.84, 4.96, 19.56], [3.58, 4.18, 19.58], [4.36, 8.44, 21.98], [6.14, 3.33, 22.01], [5.17, 5.88, 21.93], [-1.05, 8.41, 22.01], [0.69, 3.27, 22.15], [-0.28, 5.82, 22.01], [1.68, 8.35, 21.93], [3.44, 3.19, 22.01], [2.49, 5.8, 21.98], [4.64, 2.83, 12.64], [1.88, 2.09, 12.63], [7.43, 1.17, 12.66], [4.95, 5.88, 12.66], [2.15, 4.9, 12.66], [-0.77, 4.14, 12.66], [2.14, 7.69, 12.62], [-0.6, 7.0, 12.63], [6.16, 2.07, 14.96], [3.43, 1.13, 14.96], [-2.02, 7.9, 14.97], [-2.0, 4.99, 14.97], [3.44, 4.02, 14.97], [0.69, 3.07, 14.98], [3.48, 6.89, 14.97], [0.75, 5.97, 14.97], [7.54, 1.15, 17.26], [2.09, 7.92, 17.26], [-0.61, 6.96, 17.27], [-0.61, 4.05, 17.26], [4.84, 3.08, 17.26], [2.08, 2.13, 17.28], [4.86, 5.98, 17.26], [2.12, 5.04, 17.27], [4.07, 5.89, 1.3], [5.91, 0.74, 1.32], [4.97, 3.32, 1.32], [-1.39, 5.9, 1.32], [0.43, 0.74, 1.32], [-0.52, 3.34, 1.31], [1.35, 5.88, 1.32], [3.2, 0.71, 1.3], [2.25, 3.31, 1.32], [3.17, 4.62, 3.55], [2.27, 7.18, 3.54], [4.08, 2.04, 3.54], [5.9, 4.62, 3.54], [4.99, 7.19, 3.55], [6.81, 2.04, 3.54], [0.45, 4.62, 3.54], [-0.47, 7.18, 3.54], [1.36, 2.04, 3.54], [2.28, 3.35, 5.78], [1.37, 5.92, 5.78], [3.19, 0.77, 5.77], [5.01, 3.35, 5.78], [4.1, 5.92, 5.78], [5.92, 0.78, 5.78], [-0.45, 3.35, 5.79], [-1.36, 5.92, 5.78], [0.46, 0.77, 5.78], [1.4, 2.06, 8.01], [0.47, 4.64, 8.0], [4.11, 2.07, 7.99], [3.18, 4.65, 8.01], [2.27, 7.24, 8.01], [6.85, 2.06, 8.01], [5.93, 4.65, 8.02], [5.01, 7.22, 8.0], [0.54, 0.74, 10.27], [-0.3, 3.28, 10.25], [3.23, 0.84, 10.27], [2.38, 3.38, 10.23], [1.31, 5.98, 10.27], [5.92, 0.88, 10.23], [5.12, 3.51, 10.21], [3.99, 6.03, 10.25], [-0.44, 7.22, 8.0], [6.82, 5.91, 10.23]], "top_of_the_easiest_route_A": [[-2.02, 7.84, 19.58], [3.49, 6.99, 19.61], [0.82, 6.13, 19.58], [0.76, 3.13, 19.57], [6.14, 2.07, 19.58], [3.36, 1.29, 19.56], [-1.84, 4.96, 19.56], [3.58, 4.18, 19.58], [4.36, 8.44, 21.98], [6.14, 3.33, 22.01], [5.17, 5.88, 21.93], [-1.05, 8.41, 22.01], [0.69, 3.27, 22.15], [-0.28, 5.82, 22.01], [1.68, 8.35, 21.93], [3.44, 3.19, 22.01], [2.49, 5.8, 21.98], [4.08, 2.1, 12.44], [1.38, 1.98, 12.54], [6.86, 1.85, 12.34], [5.0, 6.94, 12.56], [3.03, 4.7, 12.37], [0.26, 4.51, 12.54], [2.14, 7.25, 12.61], [-0.52, 7.11, 12.6], [6.1, 2.19, 14.95], [3.41, 1.12, 14.97], [-2.03, 8.04, 14.99], [-1.85, 5.16, 14.94], [3.61, 4.01, 14.97], [0.76, 3.16, 15.04], [3.54, 6.96, 15.03], [0.89, 5.99, 14.99], [7.55, 1.21, 17.28], [2.12, 7.94, 17.28], [-0.59, 6.98, 17.29], [-0.57, 4.09, 17.27], [4.87, 3.12, 17.24], [2.11, 2.16, 17.29], [4.89, 6.02, 17.27], [2.18, 5.05, 17.29], [4.05, 5.86, 1.3], [5.89, 0.72, 1.32], [4.95, 3.29, 1.32], [-1.42, 5.87, 1.32], [0.42, 0.72, 1.32], [-0.54, 3.32, 1.31], [1.33, 5.85, 1.32], [3.18, 0.69, 1.3], [2.23, 3.29, 1.31], [3.14, 4.57, 3.54], [2.24, 7.15, 3.54], [4.05, 2.01, 3.54], [5.87, 4.57, 3.54], [4.96, 7.14, 3.54], [6.78, 2.0, 3.53], [0.42, 4.57, 3.53], [-0.5, 7.14, 3.53], [1.32, 2.0, 3.53], [2.24, 3.29, 5.79], [1.32, 5.85, 5.76], [3.13, 0.72, 5.76], [4.96, 3.29, 5.77], [4.05, 5.86, 5.76], [5.87, 0.72, 5.76], [-0.51, 3.28, 5.79], [-1.4, 5.86, 5.76], [0.41, 0.72, 5.76], [1.34, 2.0, 7.99], [0.38, 4.57, 7.99], [-1.48, 5.86, 10.2], [4.07, 1.99, 8.01], [3.14, 4.61, 8.02], [2.21, 7.14, 7.95], [6.77, 1.96, 8.02], [5.85, 4.58, 8.01], [4.98, 7.15, 7.95], [0.48, 0.69, 10.19], [-0.52, 3.25, 10.17], [5.8, 4.41, 12.44], [3.2, 0.69, 10.19], [2.22, 3.3, 10.18], [1.23, 5.85, 10.2], [4.95, 3.31, 10.18], [-0.5, 7.14, 7.98], [6.3, -0.57, 10.25]]}, "notes_on_the_results": {"doubts": ["One added Mo atom has entered the first layer of Ta, so this interface isn't quite sharp, and further mixing wasn't tried."]}, "run_times": ["search for forms and paths on the learned potential PET-MAD, 23 runs (86 to 129 atoms): 1 to 3,818 s each on 8 vCPUs (AMD EPYC, AMD EPYC 9755, Intel Xeon).", "search for forms and paths on the learned potential PET-MAD, 2 runs (86 to 88 atoms): 2,063 to 6,031 s each on 16 vCPUs (AMD EPYC 9755).", "force constants on the learned potential PET-MAD, from which DFT's optimiser starts, 17 runs (86 to 87 atoms): 28 to 208 s each on 8 vCPUs (AMD EPYC 9755).", "r²SCAN relaxations of forms, paths and saddles in the DFT code, 24 runs (86 to 87 atoms): 10 to 163 s each on one H100.", "r²SCAN single point, with a search for lower electronic states, in the DFT code, 11 runs (86 to 87 atoms): 1,079 to 1,539 s each on 8 vCPUs (AMD EPYC 9755, Intel Xeon).", "PBEsol stresses of the perfect crystal, for its lattice, in the DFT code (1 atoms): 5 s on 16 vCPUs (AMD EPYC).", "PBEsol single point, with a search for lower electronic states, in the DFT code, 6 runs (86 to 87 atoms): 504 to 633 s each on 8 vCPUs (AMD EPYC 9755).", "RPBE stresses of the perfect crystal, for its lattice, in the DFT code (1 atoms): 4 s on 16 vCPUs (AMD EPYC).", "RPBE single point, with a search for lower electronic states, in the DFT code, 6 runs (86 to 87 atoms): 530 to 731 s each on 8 vCPUs (AMD EPYC 9755).", "r²SCAN relaxations of forms, paths and saddles in the DFT code, 7 runs (127 to 128 atoms): 433 to 1,752 s each on 8 vCPUs (Intel Xeon).", "r²SCAN single point, with a search for lower electronic states, in the DFT code, 4 runs (127 to 128 atoms): 32 to 38 s each on one H100.", "PBEsol single point, with a search for lower electronic states, in the DFT code, 4 runs (127 to 128 atoms): 22 to 30 s each on one H100.", "RPBE single point, with a search for lower electronic states, in the DFT code, 4 runs (127 to 128 atoms): 16 to 26 s each on one H100.", "r²SCAN single point, with a search for lower electronic states, in the DFT code (128 atoms): 265 s on 16 vCPUs (AMD EPYC).", "PBEsol single point, with a search for lower electronic states, in the DFT code (128 atoms): 200 s on 16 vCPUs (AMD EPYC).", "RPBE single point, with a search for lower electronic states, in the DFT code (128 atoms): 136 s on 16 vCPUs (AMD EPYC)."]}